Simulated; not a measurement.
{"material": "amorphous Si₈₃Li₁₇ oxide", "nominal_atomic_percent": {"Li": 6.19, "O": 63.57, "Si": 30.24}, "how_its_cells_were_made": "The learned potential PET-MAD-S 1.6 cooled 6 melts of about 99 atoms (starting temperature 4400 to 4500 K) at 120 K/ps, with its pressure corrected to DFT's, to 45% of their starting temperature, and then to 300 K in a few ps. VASP, in r²SCAN+rVV10 without spin, then relaxed each glass's atoms and volume at 0 K. Springs kept the hot anions from pairing. So fast a quench leaves more disorder than a real glass has, and the composition may really crystallise or unmix.", "cells": 6, "density": {"method": "The volume that VASP's r²SCAN+rVV10 gave after the learned potential's quench.", "known_error": "It was 4% from the measured density (root mean square) in 45 oxide glasses and dense films.", "g_per_cm3": 2.27}, "thermal_conductivity": {"method": "Calculated by the harmonic theory of Allen and Feldman, in r²SCAN+rVV10 without spin, by our plane-wave PAW DFT code. That relaxed each cell's atoms again at its volume, to 0.003 eV/Å, and found its force constants by perturbation theory, at 500 eV and Γ. They were interpolated to 4×4×4 wavevectors, with the long-ranged forces of the Born charges. A mode's diffusivity sums its couplings to the others by the heat flux, and we gave that sum's delta function a Gaussian's standard deviation of 1.5 meV, which is four spacings of the lower half of the modes. The modes have Bose–Einstein statistics, and the structure is frozen at every temperature. Anharmonicity, the long free paths of sound waves, any electrons' heat and a film's interfaces are left out.", "known_error": "It usually reads low, and it failed its check on films. For about 55 bulk oxide glasses at room temperature, it gave a median 0.8 of the measured value, and 0.65 to 1.1 for eight in ten. About a quarter of those were measured as diffusivities, which we multiplied by our own heat capacities. For 19 oxide and nitride films the median was 0.8 too, but that range was 0.5 to 1.6, and it predicted the changes between one laboratory's films no better than assuming none. In–Zn and In–Ga–Zn oxides read 0.45 to 0.75, and no oxide of Hf or Zr could be checked. Other temperatures are nearly unchecked, and the cold values can be much lower still, as Si₃N₄'s was at 100 K.", "numerical_tests": "In tests on three to fourteen oxide cells each, other k-points, a higher cutoff or HSE06 moved the value at 300 K by under 2%. Twice the atoms moved Al₂O₃'s by 2%, and SiO₂'s by −1 ± 8%. VASP's force constants, with our own sum, agreed within 3% in two cells.", "cautions": ["Some of these results are doubtful; see the notes after them."], "at_300_k_w_per_m_k": 0.937, "its_standard_error_over_the_cells": 0.02, "by_cell_at_300_k_w_per_m_k": {"1": 0.98, "2": 0.997, "3": 0.957, "4": 0.886, "5": 0.911, "6": 0.889}, "thermal_diffusivity_at_300_k_mm2_per_s": 0.523, "by_temperature_w_per_m_k": {"100 K": 0.449, "150 K": 0.637, "200 K": 0.769, "250 K": 0.865, "300 K": 0.937, "400 K": 1.03, "500 K": 1.1, "600 K": 1.14}, "notes_on_the_results": {"cautions": ["In cell 3, some interpolated modes away from Γ are imaginary, and are left out."]}}, "minimum_thermal_conductivity": {"method": "Cahill and Pohl's formula, for comparison, with the speeds of sound from Voigt's averages of VASP's r²SCAN+rVV10 elastic constants. For those a learned potential proposed how the ions follow a strain.", "known_error": "For about 75 oxides and nitrides, the value at 300 K was a median 1.0 times the measured one, and 0.7 to 1.6 for eight in ten. Such cells' Young's moduli average about a fifth under the measured ones, so the speeds are probably a tenth low.", "longitudinal_and_transverse_speeds_km_per_s": [5.82, 3.54], "at_300_k_w_per_m_k": 1.1, "at_high_temperature_w_per_m_k": 1.2}, "thermodynamics": {"method": "Our harmonic sums over the same r²SCAN+rVV10 modes of our DFT code, at constant volume.", "known_error": "They weren't checked against measurements. They leave out anharmonicity, expansion, the glass transition and the configurational entropy.", "heat_capacity_j_per_g_k": {"100 K": 0.28, "150 K": 0.443, "200 K": 0.579, "250 K": 0.693, "300 K": 0.788, "400 K": 0.932, "500 K": 1.03, "600 K": 1.1}, "vibrational_entropy_at_300_k_j_per_k_and_mole_of_atoms": 14.3, "zero_point_energy_mev_per_atom": 101.0}, "vibrations": {"method": "Our sums over the same harmonic r²SCAN+rVV10 modes and Allen–Feldman diffusivities of our DFT code, with the cells pooled. A participation ratio is 1 where all atoms share a mode's energy equally.", "known_error": "They weren't checked against measurements. In four cells of various glasses, VASP's wavenumbers agreed within about 5 cm⁻¹ (root mean square). So small a cell describes the lowest band poorly, and overstates a localised mode's participation ratio.", "columns": ["per cent of the modes", "their mean diffusivity in mm²/s", "per cent of the conductivity at 300 K", "their mean participation ratio at Γ", "per cent of the infrared intensity at Γ, by the Born charges of every cell"], "by_wavenumber_per_cm": {"0 to 100": [5.9, 0.91, 16.9, 0.47, 0.1], "100 to 200": [11.8, 0.719, 25.8, 0.46, 0.9], "200 to 300": [12.2, 0.609, 20.9, 0.46, 1.8], "300 to 400": [13.3, 0.491, 16.4, 0.48, 4.5], "400 to 500": [12.5, 0.345, 9.5, 0.46, 11.9], "500 to 600": [5.7, 0.288, 3.0, 0.38, 3.3], "600 to 700": [5.2, 0.321, 2.5, 0.34, 3.4], "700 to 800": [6.5, 0.297, 2.3, 0.29, 4.7], "800 to 900": [6.0, 0.162, 0.9, 0.21, 6.2], "900 to 1000": [3.2, 0.063, 0.1, 0.09, 11.7], "1000 to 1100": [8.8, 0.164, 0.8, 0.2, 36.3], "1100 to 1200": [6.9, 0.268, 0.7, 0.22, 12.6], "1200 to 1300": [2.0, 0.228, 0.1, 0.09, 2.7]}}, "dielectric_response": {"method": "Perturbation theory in r²SCAN+rVV10 by our DFT code, on a shifted 2×2×2 mesh, with the ions' part from the harmonic modes at Γ. One soft mode can dominate that part in a cell, so these are medians over every cell.", "known_error": "These weren't themselves checked against measurements. In 356 oxide cells both constants were a median 2% above those of a method in VASP, whose static constant erred by about 25% against measured oxides. That one was 1.6 to 1.8 times too high for five of nine films with much La or Zr, and only 0.4 to 0.6 of the four highest measured constants, those of Nb₂O₅, SrTa₂O₆, LaLuO₃ and a bismuth borate.", "electronic_dielectric_constant": 2.2, "static_dielectric_constant": 4.54, "mean_born_charges_e": {"Li": 1.06, "O": -1.61, "Si": 3.17}}, "run_times": ["r²SCAN+rVV10 relaxation, perturbation theory with a field and Allen–Feldman sums in our DFT code, 6 runs (99 atoms): 339 to 701 s each on 16 vCPUs (AMD EPYC, Intel Xeon)."]}